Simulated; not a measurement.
{"formula": "Cu2GaAlO4", "space_group": "P-3m1", "property": "point defect", "of": {"defect": "V on Cu's site"}, "method": {"name": "r²SCAN supercell at one k-point, searched from several starting structures in PBEsol, corrected for its size, and set against HSE06's band edges", "program": "VASP 6.6.1, with our DFT code for the band edges and the permittivity, and pydefect 0.10.1 for the correction", "known_error": "Twenty-nine levels of Ti to Cu, nearly all in tetrahedral semiconductors, were 0.2 eV from measured ones on average, but both in gaps of over 3.5 eV were 0.8 too high; formation energies were 0.5 eV off for Schottky and Frenkel pairs, nearly all in halides, and a like calculation of neutral oxygen vacancies was 0.8 eV off."}, "notes": ["Charges from +4 to −2 were calculated, in a supercell of 96 atoms whose images lie 10.1 Å apart. There, at one mean-value k-point, away from Γ, VASP relaxed 35 defect structures with PBEsol, and then, with r²SCAN, the best at each charge that the defect held. A relaxation stops, often at its first step in the second functional, once it is predicted to gain under 4 meV more in the first or 8 meV in the second, and that gain is counted. One that runs out of steps may have up to 50 meV left. The size correction (after Kumagai and Oba) uses a static permittivity of 6.8 to 10.7 by axis.", "Only the nearest neighbours are listed, so longer bonds may be left out.", "The remaining notes are on the crystal's structure and ground state.", "r²SCAN binds monovalent Cu in oxides too weakly against divalent Cu and the metal, by about 0.1 eV for each Cu atom in our test against measurement. So it makes Cu₂O unstable against CuO and Cu, though the real one is stable.", "r²SCAN puts Cu's and Ag's filled d levels too high, so such a compound's gap is typically 0.8 to 1.5 eV too narrow, and can close."], "caution": "Some of these results are doubtful; see the notes after them.", "values": {"stable_charges": null, "transition_levels": null, "formation_energy_with_fermi_level_at_valence_band_top_eV": null, "formation_energy_with_fermi_level_in_mid_gap_eV": null}, "structure": {"cell": {"a": 2.905, "c": 11.375}, "sites": [["Cu", "2d", "1/3", "2/3", 0.2534], ["Ga", "1a", 0, 0, 0], ["Al", "1b", 0, 0, 0.5], ["O", "2d", "1/3", "2/3", 0.0905], ["O", "2d", "1/3", "2/3", 0.4167]], "relaxed_in": "r²SCAN", "starting_structure": "a calculated one from the Open Quantum Materials Database"}, "ground_state": {"method": "r²SCAN", "program": "our DFT code", "energy_above_hull_meV_per_atom": 10, "magnetic_order": "none"}, "notes_on_the_results": {"notes": ["The band edges are HSE06's, by our DFT code, 2.9 eV apart. Aligned by the mean electrostatic potential, HSE06's valence-band top lies 0.84 eV below r²SCAN's, and its conduction-band bottom 0.31 eV above r²SCAN's, whose gap is 1.74 eV with the supercell's settings. Unless it is said below, a deep level stays put while those edges move, so its depth changes by that edge's shift.", "The defect's levels aren't settled, since at a charge of +1 and −1 a run didn't finish or didn't settle.", "The study goes on without counting those runs of the defect, so none of the numbers below is settled. That leaves no calculated state at a charge of −1, though one there may be stable. It may lie far lower, so any formation energy below may be far too high, and any charge beyond those that were calculated is a guess. As the Fermi level rises through the gap, the defect's charge goes from +2 to +1, then 0. (+2/+1) lies 0.67 eV above the valence-band top and 2.22 eV below the conduction-band bottom. (+1/0) lies 1.71 eV above the valence-band top and 1.18 eV below the conduction-band bottom.", "At a charge of +2, with two unpaired electrons and 81% of the atoms' spin on one V, it has 2 O at 1.82 Å, where Cu had 2 O at 1.86 Å. At a charge of +1, with three unpaired electrons and 75% of the atoms' spin on one V, it has 2 O at 1.85 Å, where Cu had 2 O at 1.86 Å. At a charge of 0, with four unpaired electrons and 80% of the atoms' spin on one V, it has 2 O at 1.95 Å, where Cu had 2 O at 1.86 Å.", "Formation energy, not settled: 4.87 eV with the Fermi level in mid-gap (2.76 eV at the valence-band top and 5.14 eV at the conduction-band bottom), under the conditions of growth that favour the defect most, with chemical potentials, counted from the elements at 0 K, of −4.72 eV for V and 0.00 eV for Cu, in equilibrium with elemental Cu, solid CuAlO₂ from the Materials Project, solid CuGaO₂ from the Materials Project, solid Ga₂O₃ from the Materials Project and solid AlVO₄ from the Materials Project. These energies put the crystal 10 meV per atom above its competing phases of other formulas, which is within the functional's error, so it is taken as level with them, which narrows the chemical potentials' range or fixes them.", "At a charge of 0 the defect can capture a hole from the valence-band top, which frees 1.71 eV. Its luminescence isn't settled, since its levels aren't, so these numbers are only for information. The atoms then move, by 0.9 amu^½ Å in mass-weighted distance, and give 0.21 eV to phonons, so the emission peaks at 1.50 eV. Of that relaxation, 0.15 eV is the correction for the cell's size, mostly for the ions' polarisation beyond it. The motion and its forces are only those within the cell. They relax too little within the cell for the phonons' energy to be told from noise, but by a classical estimate the band is 0.24 eV wide at half its height at 300 K. As it came, that energy is 136 meV, for a Huang–Rhys factor of 1.5, which is only for information. The two states' parabolas cross 2.8 eV up, which is the classical barrier to capture without light. Any error in HSE06's gap passes into these energies.", "At a charge of +1, −1 and −2 at least one starting structure didn't settle, or rearranged the whole cell, and is left out. Where V has a partly filled d or f shell, its levels are less sure, since r²SCAN misplaces such a shell."]}, "run_times": {"this_property": ["Our DFT code, r²SCAN single point (8 atoms, 128 k-points): 5 s on 4 vCPUs (AMD EPYC).", "Our DFT code, HSE06 single point with band energies (8 atoms, 128 k-points, bands at 3 k-points): 24 s on 16 vCPUs (AMD EPYC).", "Our DFT code, r²SCAN single point with band energies (8 atoms, 300 k-points, bands at 4 k-points): 7 s on 4 vCPUs (AMD EPYC).", "Our DFT code, r²SCAN DFPT Γ-point phonons, permittivity and Born charges with their ground state (8 atoms, 225 k-points, further k-points of its own for the field's response): 20 s on 16 vCPUs (AMD EPYC).", "pydefect, finite-size charge corrections, 35 runs: 2 to 4 s each on 4 vCPUs (AMD EPYC), summing to 88 s.", "Its runs, timed or not, include those on the perfect crystal, and any on an element, but not those behind its hull of competing phases."]}}